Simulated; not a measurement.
{"formula": "Zn2TeSe", "space_group": "P-4m2", "property": "core-level shift in X-ray photoemission", "of": {"line": "Zn 2p", "reference": "zinc, in space group 194"}, "method": {"name": "r²SCAN without spin–orbit coupling, with a core electron taken out of one atom in a supercell of 32 atoms, and the valence electrons relaxed (ΔSCF). Our own script subtracts the reference crystal's result", "program": "VASP 6.6.1, with our DFT code and pydefect 0.10.1 for a charged supercell's images", "known_error": "In our tests on 31 lines of mostly covalent crystals with a gap and no oxygen or halogen, it missed the measured shifts by 0.3 eV on average, usually too high, and by about 0.9 in diamond, AlN and ZnS, while in ionic oxides most shifts were about 1 eV too high."}, "notes": ["The hole leaves the supercell charged. The screening part includes a correction of +0.31 eV for its periodic images, with the electrons' permittivity of 7.2 that our DFT code gives in r²SCAN.", "Counted from the valence band's top, as the known error's measurements of such crystals are too, a shift tells as much of that top as of the atom's charge. Counted from the Fermi level, as most spectra are, the line would lie higher by up to that top's real distance from the conduction band. The top is r²SCAN's, whose error differs between kinds of state, so a small shift between two crystals with unlike tops may be the functional's.", "If the valence band's top is mainly of the p states of Te, spin–orbit coupling would raise it, and the shift with it, by tenths of an eV.", "A positive shift is a higher binding energy than the reference's. The initial-state part is from the level's depth in the ground state, and the screening part is positive where the hole is screened less well than in the reference. Satellites, vibrations and surfaces are left out.", "The level's depth is from the crystal's own cell, and the screening part from two runs of the supercell with the same settings, with the hole and without. There the hole's atom is a species of its own, and the others may have softer PAW files.", "The reference was calculated at its measured structure.", "The remaining notes are on the crystal's structure and ground state.", "The gap in r²SCAN+rVV10 is typically 20 to 30% too narrow, by our tests.", "With spin–orbit coupling a gap in r²SCAN+rVV10 is usually too narrow, so it needn't be nearer the real one than the gap without."], "caution": "The crystal's structure or ground state is in some doubt; see the notes after the results.", "structure": {"cell": {"a": 4.152, "c": 5.847}, "sites": [["Zn", "2g", 0, 0.5, 0.2686], ["Te", "1a", 0, 0, 0], ["Se", "1c", 0.5, 0.5, 0.5]], "relaxed_in": "r²SCAN+rVV10", "starting_structure": "an ordered model of a disordered alloy, made by putting other elements into a structure from the Materials Project or the Crystallography Open Database and relaxing it with the learned potential PET-OMat"}, "values": {"binding_energy_from_the_valence_band_top_eV": 1021.53, "binding_energy_shift_eV": -0.27, "initial_state_part_eV": -1.26, "screening_part_eV": 0.99, "counted_from": "the valence band's top", "reference_counted_from": "the Fermi level"}, "ground_state": {"method": "r²SCAN+rVV10", "program": "our DFT code", "energy_above_hull_meV_per_atom": 25, "magnetic_order": "none"}, "notes_on_the_results": {"notes": ["The remaining notes are on the crystal's structure and ground state.", "Another structure of this formula, one from Alexandria in space group I-42d, lies 11 meV per atom below the crystal."]}, "run_times": {"this_property": ["Our DFT code, r²SCAN DFPT permittivity and Born charges with their ground state (4 atoms, 245 k-points, 968-point k-mesh for the density and further k-points of its own for the field's response): 49 s on 4 vCPUs (AMD EPYC).", "pydefect, image-charge correction: 2 s on 4 vCPUs (AMD EPYC).", "Its runs, timed or not, include those on its reference."]}}